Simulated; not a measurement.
{"formula": "YB12", "space_group": "Fm-3m", "property": "dilute substitutional solute", "of": {"solute": "Co"}, "method": {"name": "r²SCAN supercell, relaxed in a fixed cell and corrected for its strain", "program": "dft", "known_error": "In pure non-magnetic metals, plain r²SCAN missed 22 measured heats of solution by 0.13 eV on average and up to 0.5, 32 changes of volume by 0.6 Å³ and up to 3.8, with transition metals' the worst, and 18 bindings with a vacancy by 0.07 eV and up to 0.2, and all three heats at saturation were 0.3 to 0.7 eV too high; no compound was checked."}, "notes": ["One atom of Co took the place of one of Y or B in a supercell of 104 atoms that repeats every 10.6 Å, and the atoms were relaxed in the fixed cell. Each of two unlike sites was calculated."], "structure": {"cell": {"a": 7.491}, "sites": [["Y", "4a", 0, 0, 0], ["B", "48i", 0.5, 0.1689, 0.1689]], "relaxed_in": "r²SCAN", "starting_structure": "a measured one from the Crystallography Open Database"}, "values": {"replaces": "Y", "heat_of_solution_from_its_element_eV": 2.5, "chemical_potential_of_the_replaced_atom_for_that_heat_from_its_element_eV": -3.45, "heat_of_solution_at_saturation_eV": 3.06, "change_of_volume_Å3_per_solute_atom": -2.7, "solute_moment_μB": 1.6}, "ground_state": {"method": "r²SCAN", "program": "dft", "energy_above_hull_meV_per_atom": 0, "magnetic_order": "none"}, "notes_on_the_results": {"notes": ["Its heat of solution on Y is 2.50 eV, counted from ferromagnetic fcc Co (space group Fm-3m, lower in r²SCAN than its usual form). That is for the growth of the host that favours the solute most, with a chemical potential, counted from the element at 0 K, of −3.45 eV for Y, in equilibrium with elemental B. The heat would be 2.78 eV on B, in the growth that favours each. So those differences needn't be site preferences. The Co prefers the site of Y to that of B by 0.30 eV where the host is grown poorest in Y, and the site of Y to that of B by 0.07 eV where it is poorest in B. At saturation the heat on Y is 3.06 eV, with chemical potentials, counted from the elements at 0 K, of −0.56 eV for Co and −3.45 eV for Y, in equilibrium with elemental B and solid Y₂CoB₁₀ from Alexandria. That heat depends on how stable solid Y₂CoB₁₀ really is, for which only a predicted structure was used. The higher the heat at saturation, the less dissolves. r²SCAN puts the magnetic metal Co too low in energy beside many of its compounds, so a heat that is counted from it may be some tenths of an eV too high, above all where the solute loses its moment.", "With the Co on Y, relaxing moves the nearest atoms: 24 B by between 0.16 Å inwards and 0.13 Å outwards. The Co ends 0.89 Å off the site, and as nearest neighbours has 6 B at 2.08 to 2.27 Å. By the cell's stress and the host's bulk modulus, each atom of Co would shrink the crystal by 2.7 Å³, or 34% of a mean atom's volume. The Co has a moment of 1.61 μB. A real solute's may fluctuate or be screened, which this calculation can't show, and its size and heat depend on it. The cell has a net moment of 1.65 μB, along the solute's.", "On B the Co would change the volume by +5.1 Å³, has next to no moment, and has 5 B at 1.90 to 2.03 Å.", "No site between the atoms was calculated. Each cell was relaxed again after the Co had been pushed 0.3 Å off its place, so that no symmetry could hold it. That lowered the cell's energy by 0.58 eV for the lone Co on Y and 0.27 eV for the lone Co on B, and the results above are for those forms. A lower form may still have been missed. Zero-point motion and the entropy of vibrations are left out."]}, "run_times": {"this_property": ["Choice of a supercell: 2 s on 16 vCPUs (Intel Xeon).", "r²SCAN single point, 3 runs (13 atoms, 12×12×12 k-mesh): 9 s each on 4 vCPUs (AMD EPYC), summing to 27 s.", "r²SCAN single point, 8 runs (104 atoms): from 18 s (3×3×3 k-mesh, spin-polarised) to 5.5 min (6×6×6 k-mesh, spin-polarised) on 16 vCPUs (AMD EPYC), summing to 16 min.", "r²SCAN relaxation in a fixed cell, 13 runs (104 atoms, 3×3×3 k-mesh): from 14 s (4 steps) to 4.3 min (spin-polarised, 12 steps) on 16 vCPUs (AMD EPYC), summing to 18 min.", "Together these used 9.1 vCPU-hours.", "Its runs, timed or not, include those on the perfect crystal, but not any shared ones behind its elements' energies and its competing phases."]}}